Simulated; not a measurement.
{"formula": "MgCdS2", "space_group": "P1", "property": "effective masses", "method": {"name": "r²SCAN without spin–orbit coupling or phonons, as the bare bands' conductivity masses, averaged over each edge's carriers at 300 K", "program": "The DFT code and BoltzTraP2 26.3.1", "known_error": "In our tests against HSE06 with spin–orbit coupling, r²SCAN's mean masses were 8% off for the electrons of 12 semiconductors and 13% off for the holes of nine, which were mostly too light."}, "notes": ["A carrier's mass is the harmonic mean over directions.", "The distance to the next band is the least at one k-point, among the states within 0.1 eV of the edge.", "The remaining notes are on the crystal's structure and ground state.", "The gap in r²SCAN is typically 20 to 30% too narrow, by our tests."], "caution": "The crystal's structure or ground state is in some doubt; see the notes after the results.", "values": {"electron_mass_mₑ": 0.24, "electron_masses_by_direction_mₑ": {"at 10° from [111]": 0.22, "at 24° from [10−1]": 0.24, "at 20° from [1−10]": 0.25}, "electron_density_of_states_mass_mₑ": 0.23, "effective_density_of_conduction_states_at_300_K_per_cm3": 2.8e+18, "conduction_bottom_at": "Γ", "distance_to_the_next_conduction_band_eV": 1.49, "hole_mass_mₑ": 1.3, "hole_masses_by_direction_mₑ": {"at 5° from a": 0.49, "at 21° from [1−1−1]": 4.3, "at 14° from [01−1]": 36}, "hole_density_of_states_mass_mₑ": 4.1, "effective_density_of_valence_states_at_300_K_per_cm3": 2.1e+20, "valence_top_at": "Γ", "distance_to_the_next_valence_band_eV": 0.07}, "structure": {"cell": {"a": 3.907, "b": 6.329, "c": 7.773, "alpha": 89.49, "beta": 76.39, "gamma": 89.11}, "sites": [["Mg", "1a", 0, 0, 0], ["Mg", "1a", 0.4588, 0.4133, 0.7128], ["Cd", "1a", 0.3243, 0.4967, 0.2467], ["Cd", "1a", 0.8779, 0.9135, 0.5434], ["S", "1a", 0.0435, 0.3019, 0.5366], ["S", "1a", 0.2883, 0.7873, 0.7396], ["S", "1a", 0.4893, 0.2387, 0.9952], ["S", "1a", 0.8219, 0.7585, 0.25]], "relaxed_in": "r²SCAN", "starting_structure": "a calculated one from the Alexandria database"}, "ground_state": {"method": "r²SCAN", "program": "dft", "energy_above_hull_meV_per_atom": 76, "magnetic_order": "none"}, "notes_on_the_results": {"notes": ["The remaining notes are on the crystal's structure and ground state.", "Another structure of this formula, one built by analogy in space group P-4m2, lies 59 meV per atom below the crystal."]}, "run_times": {"this_property": ["r²SCAN single point with band energies, 5 runs (8 atoms, 54 k-points): from 7 s (bands at 320 k-points) to 13 s (bands at 305 k-points) on 16 vCPUs (AMD EPYC), summing to 50 s.", "r²SCAN single point with band energies (8 atoms, 54 k-points, bands at 1 k-point): 9 s on 4 vCPUs (AMD EPYC).", "BoltzTraP2, band interpolation and Boltzmann transport (8 atoms, 5 bands, 681 irreducible k-points): 11 s on 4 vCPUs (AMD EPYC).", "Together these used 15 vCPU-minutes."]}}